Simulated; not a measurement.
{"formula": "CsLaZnTe3", "space_group": "Cmcm", "property": "phonon spectrum", "method": {"name": "harmonic phonons by finite displacements in r²SCAN+rVV10", "program": "The DFT code for the forces and phonopy 4.13 for the interpolation, with our own scripts for the force constants and sums", "known_error": "In our tests of r²SCAN on insulators without moments, the highest optical frequency at Γ, without any longitudinal shift, was typically 1.3% from the measured one (91 crystals) and the entropy at 298 K 1.2% (62), with nine in ten within about 6 and 4%, but one soft polar mode was 30% too low."}, "notes": ["The force constants are from frozen waves at 6 distinct wavevectors, on a superlattice that is at least 9 Å across.", "The LO–TO splitting is from Born charges and ε∞ found by perturbation theory with r²SCAN.", "The optical frequencies at Γ are without the shift of the longitudinal modes.", "The sums over the modes are given whether or not the crystal survives to each temperature, and leave out anharmonicity and thermal expansion.", "An instability between the calculated wavevectors could be missed, as could a weak one to a uniform strain.", "The Debye temperature is that of a Debye spectrum with the same mean frequency, and can lie far from the usual one, which rests on the sound waves.", "The dispersion's lines are in the reciprocal axes of the conventional cell, and run from Γ up to the wave that doubles the primitive cell. A point with * is interpolated, which is least sure for the lowest branches, and can make a real mode imaginary. At ζ = 0 the longitudinal modes have their shift for that direction. On a superlattice under 10 Å across, a low mode with * can be off by half or more, as one was in our test of HfVGe.", "Wavevectors q are in the reciprocal axes of the conventional cell. After ≡ comes the shortest equivalent one.", "The values leave out spin–orbit coupling.", "The remaining notes are on the crystal's structure and ground state.", "The gap in r²SCAN+rVV10 is typically 20 to 30% too narrow, by our tests.", "With spin–orbit coupling a gap in r²SCAN+rVV10 is usually too narrow, so it needn't be nearer the real one than the gap without."], "caution": "Some of these results are doubtful; see the notes after them.", "values": {"has_imaginary_modes": null, "highest_frequency_cm-1": 194, "optical_frequencies_at_gamma_cm-1": [22, 40, 41, 41, 42, 57, 58, 58, 59, 61, 61, 66, 68, 70, 91, 94, 98, 99, 100, 104, 110, 111, 112, 114, 118, 128, 136, 145, 151, 156, 176, 185, 185], "highest_longitudinal_frequency_at_gamma_cm-1": 194, "frequencies_at_zone_boundary_cm-1": {"q = (1, 0, 0) ≡ (0, 1, 0)": [8, 17, 25, 32, 37, 40, 42, 45, 46, 48, 54, 57, 59, 64, 68, 69, 72, 91, 95, 100, 101, 102, 104, 110, 111, 112, 118, 118, 128, 136, 145, 151, 156, 180, 182, 189], "q = (0, 0, 1/2)": [12, 12, 23, 23, 36, 36, 52, 52, 53, 53, 59, 59, 61, 61, 67, 67, 82, 82, 93, 93, 100, 100, 108, 108, 111, 111, 115, 115, 135, 135, 160, 160, 166, 166, 191, 191], "q = (1, 0, 1/2) ≡ (0, 1, 1/2)": [20, 20, 32, 32, 37, 37, 47, 47, 49, 49, 53, 53, 60, 60, 68, 68, 86, 86, 93, 93, 100, 100, 107, 107, 111, 111, 116, 116, 135, 135, 154, 154, 167, 167, 188, 188], "q = (1/2, 1/2, 0)": [34, 38, 39, 43, 50, 50, 52, 54, 56, 58, 60, 61, 64, 78, 78, 79, 85, 89, 94, 102, 104, 105, 106, 114, 118, 120, 122, 130, 130, 134, 142, 143, 149, 160, 178, 187], "q = (1/2, 1/2, 1/2)": [36, 36, 44, 44, 51, 51, 55, 55, 57, 57, 62, 62, 71, 71, 78, 78, 83, 83, 98, 98, 106, 106, 110, 110, 120, 120, 122, 122, 130, 130, 150, 150, 151, 151, 184, 184]}, "dispersion_cm-1": {"(ζ, 0, 0)": {"ζ = 0": [0, 0, 0, 22, 40, 41, 41, 42, 57, 58, 58, 59, 61, 61, 66, 68, 70, 91, 95, 99, 99, 103, 104, 111, 111, 114, 118, 128, 136, 145, 151, 155, 155, 176, 185, 185], "ζ = 1/2*": [34, 39, 40, 43, 48, 50, 51, 53, 56, 59, 60, 63, 63, 76, 78, 82, 84, 88, 94, 102, 104, 105, 106, 114, 118, 120, 122, 130, 130, 134, 142, 143, 149, 160, 178, 187], "ζ = 1": [8, 17, 25, 32, 37, 40, 42, 45, 46, 48, 54, 57, 59, 64, 68, 69, 72, 91, 95, 100, 101, 102, 104, 110, 111, 112, 118, 118, 128, 136, 145, 151, 156, 180, 182, 189]}, "(0, ζ, 0)": {"ζ = 0": [0, 0, 0, 22, 40, 41, 41, 42, 57, 58, 58, 59, 61, 61, 66, 68, 78, 91, 95, 99, 99, 100, 104, 111, 111, 112, 114, 119, 128, 136, 145, 155, 155, 182, 185, 185], "ζ = 1/2*": [7, 16, 20, 21, 39, 40, 41, 43, 53, 53, 57, 58, 58, 63, 69, 69, 75, 91, 95, 99, 100, 101, 104, 110, 111, 112, 116, 119, 128, 136, 145, 153, 156, 182, 182, 188], "ζ = 1": [8, 17, 25, 32, 37, 40, 42, 45, 46, 48, 54, 57, 59, 64, 68, 69, 72, 91, 95, 100, 101, 102, 104, 110, 111, 112, 118, 118, 128, 136, 145, 151, 156, 180, 182, 189]}, "(0, 0, ζ)": {"ζ = 0": [0, 0, 0, 23, 40, 41, 41, 42, 58, 58, 58, 59, 61, 61, 66, 70, 72, 91, 95, 99, 99, 100, 104, 111, 111, 112, 114, 118, 135, 136, 151, 155, 168, 176, 185, 194], "ζ = 1/4*": [6, 12, 16, 25, 32, 40, 45, 47, 56, 56, 59, 59, 61, 61, 66, 69, 74, 92, 93, 94, 99, 100, 105, 110, 111, 112, 114, 116, 135, 136, 154, 158, 167, 172, 188, 193], "ζ = 1/2": [12, 12, 23, 23, 36, 36, 52, 52, 53, 53, 59, 59, 61, 61, 67, 67, 82, 82, 93, 93, 100, 100, 108, 108, 111, 111, 115, 115, 135, 135, 160, 160, 166, 166, 191, 191]}}, "density_of_states": {"bin_width_cm-1": 10, "percent_of_modes": [0, 1, 2, 7, 8, 12, 9, 6, 4, 6, 9, 7, 7, 4, 3, 6, 1, 1, 5, 0]}, "mean_frequency_cm-1": 93, "mean_frequency_by_element_cm-1": {"Cs": 54, "La": 102, "Zn": 119, "Te": 94}, "debye_temperature_of_the_mean_frequency_K": 178, "widest_gap_cm-1": 0, "zero_point_energy_meV_per_atom": 17.2, "vibrational_free_energy_meV_per_atom": {"50 K": 15, "100 K": 6, "200 K": -27, "298 K": -71, "600 K": -253, "1000 K": -554}, "vibrational_entropy_J_per_K_mol_atoms": {"50 K": 10.5, "100 K": 23.1, "200 K": 38.9, "298 K": 48.5, "600 K": 65.8, "1000 K": 78.5}, "isochoric_heat_capacity_J_per_K_mol_atoms": {"50 K": 14.6, "100 K": 21.1, "200 K": 23.9, "298 K": 24.4, "600 K": 24.8, "1000 K": 24.9}, "isochoric_specific_heat_at_298_K_J_per_g_K": 0.204, "mean_on_site_force_constant_N_per_m": {"Cs": 25, "La": 101, "Zn": 65, "Te": 78}, "rms_displacement_along_one_axis_at_298_K_Å": null, "rms_displacement_along_one_axis_at_0_K_Å": null, "rms_displacement_by_axis_at_298_K_Å": null}, "structure": {"cell": {"a": 4.548, "b": 16.606, "c": 12.138}, "sites": [["Cs", "4c", 0, 0.2582, 0.25], ["La", "4a", 0, 0, 0], ["Zn", "4c", 0, 0.5414, 0.25], ["Te", "4c", 0, 0.9426, 0.25], ["Te", "8f", 0, 0.3723, 0.5671]], "relaxed_in": "r²SCAN+rVV10", "starting_structure": "a measured one from the Crystallography Open Database"}, "ground_state": {"method": "r²SCAN+rVV10", "program": "dft", "energy_above_hull_meV_per_atom": 0, "magnetic_order": "none"}, "notes_on_the_results": {"notes": ["The zone's boundary is listed only where a wave doubles the cell. The softest mode there has 47% of its kinetic energy on Te, 30% on Cs and 17% on La, and moves the atoms mostly along c. Cs moves furthest.", "The spectrum has no gap wider than 6 cm⁻¹.", "A mode at Γ or on the zone's boundary is too soft, beside the calculation's noise, to be sure of its frequency or that it's real, so the displacements are unsettled and may be far off, and the sums at 50 to 200 K are less sure than the rest."]}, "run_times": {"this_property": ["r²SCAN+rVV10 single point, 56 runs: from 11 s (12 atoms, 64 k-points) to 45 s (24 atoms, 32 k-points) on 16 vCPUs (AMD EPYC), summing to 28 min.", "r²SCAN DFPT permittivity and Born charges with their ground state (12 atoms, 48 k-points, 216-point k-mesh for the density and further k-points of its own for the field's response): 9.3 min on 4 vCPUs (Intel Xeon Platinum 8375C).", "phonopy, phonon spectrum and thermal properties from given force constants (12 atoms): 2 s on 4 vCPUs (AMD EPYC).", "phonopy, phonon density of states from given force constants (12 atoms): 1 s on 4 vCPUs (AMD EPYC).", "phonopy, phonon dispersion from given force constants (12 atoms): 1 s on 4 vCPUs (AMD EPYC).", "Together these used 8.1 vCPU-hours."]}}